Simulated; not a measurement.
{"formula": "Cs2KUS4", "space_group": "P2/m", "property": "refractive index and optical absorption", "method": {"name": "r²SCAN+rVV10 by independent particles, moved to HSE06's gap, without excitons, local fields, phonons or spin–orbit coupling", "program": "dft", "known_error": "We have no test on magnets, and in our tests on 54 other crystals with direct gaps over 1.2 eV, it missed the refractive index measured below the gap by 3% on average."}, "notes": ["In a magnet one shift for all transitions is crude, and those within an ion's own shell, which colour many such crystals, are missing. With uranium, spin–orbit coupling could lower the edge by anything from almost nothing to about 1.2 eV, and no value from this spectrum is corrected for that. If p, d or f levels of uranium form a band edge, spin–orbit coupling mixes them, which can brighten a weak or forbidden transition, though not one that parity forbids, and can shrink the spread between polarisations. r²SCAN+rVV10 misplaces the f levels of uranium, so the transitions from or to them are unreliable.", "Spin–orbit coupling, which is left out, splits a partly filled f shell, and may change the gap and this spectrum markedly.", "The onsets share the error of HSE06's gap. We have no test on such magnets, and in our tests on four magnetic dioxides of actinides HSE06 missed the measured gap by 0.3 eV on average.", "The remaining notes are on the crystal's structure and ground state.", "A partly filled 5f shell has several states in r²SCAN, and a calculation can end in one that is up to 0.1 eV per atom above the lowest, with another gap and another ranking of the magnetic orders.", "The ground state's moments on uranium are the spins alone, without the orbital moments that spin–orbit coupling brings. The real moments on uranium, and their order, may be quite different, or they may vanish.", "r²SCAN puts the filled 5f levels of uranium too high and the empty ones too low, so the real gap may be much wider than r²SCAN's.", "With spin–orbit coupling a gap in r²SCAN+rVV10 is usually too narrow, so it needn't be nearer the real one than the gap without.", "r²SCAN+rVV10 can choose the wrong magnetic order, or give one to a crystal that really has none."], "values": {"refractive_index_at_long_wavelengths": 2.11, "electronic_permittivity": 4.47, "refractive_index_at_589_nm": 2.25, "refractive_index_at_589_nm_by_polarisation": {"at 49° from a": 2.09, "along b": 2.28, "at 32° from c": 2.37}, "birefringence_at_long_wavelengths": 0.211, "birefringence_at_589_nm": 0.282, "abbe_number": null, "onset_of_direct_absorption_at_1_per_μm_eV": 2.59, "onset_above_band_gap_eV": 0.35, "onset_of_direct_absorption_at_10_per_μm_eV": 3.22, "direct_absorption_at_589_nm_per_μm": 0, "efficiency_of_an_ideal_solar_cell_0.5_μm_thick_by_direct_absorption_percent": 8.5}, "structure": {"cell": {"a": 7.62, "b": 4.201, "c": 8.275, "beta": 107.24}, "sites": [["Cs", "1a", 0, 0, 0], ["Cs", "1e", 0.5, 0.5, 0], ["K", "1f", 0, 0.5, 0.5], ["U", "1g", 0.5, 0, 0.5], ["S", "2m", 0.2896, 0, 0.6852], ["S", "2n", 0.307, 0.5, 0.3189]], "relaxed_in": "r²SCAN+rVV10", "starting_structure": "a calculated one from the Alexandria database"}, "ground_state": {"method": "r²SCAN+rVV10", "program": "dft", "energy_above_hull_meV_per_atom": 21, "magnetic_order": "antiferromagnetic"}, "notes_on_the_results": {"notes": ["Every transition is moved up by 1.10 eV, which makes the least direct gap 2.24 eV, as in HSE06. That is also its band gap.", "The transition across r²SCAN+rVV10's least direct gap is forbidden or nearly so: its Kane energy 2|p|²/m is under 0.01 eV. The first transition at that point whose mean Kane energy is 1 eV or more lies 2.80 eV higher.", "Direct absorption that is under 1 per μm, but can still matter in a thick piece, begins at the least direct gap of 2.24 eV.", "Some polarisation reaches 1 per μm at 2.56 eV, and at 3.10 eV all of them do, a spread of 0.54 eV. The first polarisation lies at 29° from c and the last at 43° from c, 72° apart.", "Up to 9 eV, the mean ε₂, smoothed by 0.1 eV, has peaks of 3.2 at 3.8 eV, 6.0 at 5.3 eV and 4.0 at 6.1 eV.", "The mean index rises by 0.1714 from 656 to 486 nm, for an Abbe number of 7.3, which doesn't count, since the crystal absorbs at or near those wavelengths.", "Sunlight (AM1.5G) offers 10.0 mA/cm² above the band gap of 2.24 eV, of which a film 500 nm thick on a mirror, with no reflection at its front, absorbs 4.8. With only the radiative loss of a perfect absorber with that gap, a film's efficiency would be 8.5%."]}, "run_times": {"this_property": ["HSE06 single point with band energies (16 atoms, 16 k-points, bands at 3 k-points, spin-polarised): 7.5 min on 16 vCPUs (Intel Xeon).", "HSE06 single point with band energies (16 atoms, 16 k-points, bands at 3 k-points, spin-polarised): 8.2 min on 32 vCPUs (Intel Xeon).", "PBEsol+U single point, 2 runs (16 atoms, 6 k-points, spin-polarised): 24 to 35 s each on 4 vCPUs (Intel Xeon).", "PBEsol+U search for the lowest filling of the orbitals (16 atoms, 6 k-points, spin-polarised, light settings): 29 s on 4 vCPUs (Intel Xeon).", "r²SCAN+rVV10 single point with independent-particle optics, 2 runs (16 atoms, 80 k-points, spin-polarised): 25 s (1 k-point for the optics, 50 empty bands) and 11 min (112 empty bands, k·p interpolation between the k-points) on 16 vCPUs (AMD EPYC).", "Together these used 9.4 vCPU-hours."]}}